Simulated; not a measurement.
{"formula": "BSeF", "space_group": "R3m", "property": "phonon spectrum", "method": {"name": "harmonic phonons by finite displacements in r²SCAN+rVV10", "program": "The DFT code for the forces and phonopy 4.13 for the dynamical matrices, with our own scripts for the force constants, their interpolation and the sums", "known_error": "In our tests of r²SCAN on insulators without moments, the highest optical frequency at Γ, without any longitudinal shift, was typically 1.3% from the measured one (91 crystals) and the entropy at 298 K 1.2% (62), with nine in ten within about 6 and 4%, but one soft polar mode was 30% too low. Those tests had phonopy's usual interpolation, and not this one, which hasn't been tested against measurement. It's least sure for the softest sound waves, which it can make too stiff or too soft, and so for the displacements, above all in layers, chains or molecules."}, "notes": ["The force constants are from frozen waves at 13 distinct wavevectors, on a superlattice that is at least 13 Å across.", "The LO–TO splitting is from Born charges and ε∞ found by perturbation theory with r²SCAN.", "The optical frequencies at Γ are without the shift of the longitudinal modes.", "The sums over the modes are given whether or not the crystal survives to each temperature, and leave out anharmonicity and thermal expansion.", "An instability between the calculated wavevectors could be missed, as could a weak one to a uniform strain.", "The Debye temperature is that of a Debye spectrum with the same mean frequency, and can lie far from the usual one, which rests on the sound waves.", "Wavevectors q are in the reciprocal axes of the conventional cell.", "The remaining notes are on the crystal's structure and ground state.", "The gap in r²SCAN+rVV10 is typically 20 to 30% too narrow, by our tests."], "values": {"has_imaginary_modes": false, "highest_frequency_cm-1": 1285, "optical_frequencies_at_gamma_cm-1": [213, 213, 413, 551, 551, 1229], "highest_longitudinal_frequency_at_gamma_cm-1": 1284, "frequencies_at_zone_boundary_cm-1": {"q = (0, 0, 3/2)": [28, 28, 62, 211, 211, 411, 551, 551, 1285], "q = (0, 1/2, 1)": [70, 114, 184, 228, 263, 370, 517, 684, 1159], "q = (1/2, 0, 1/2)": [84, 120, 194, 226, 262, 368, 517, 685, 1157]}, "dispersion_cm-1": {"(ζ, 0, 0)": {"ζ = 0": [0, 0, 0, 213, 215, 413, 551, 628, 1229], "ζ = 3/8*": [71, 115, 182, 225, 264, 367, 515, 678, 1163], "ζ = 3/4": [56, 102, 151, 218, 250, 377, 521, 643, 1190], "ζ = 9/8*": [40, 60, 97, 213, 223, 396, 540, 603, 1239], "ζ = 3/2": [70, 114, 184, 228, 263, 370, 517, 684, 1159]}, "(ζ, ζ, 0)": {"ζ = 0": [0, 0, 0, 213, 215, 413, 551, 628, 1229], "ζ = 1/6*": [51, 124, 155, 226, 255, 370, 535, 646, 1174], "ζ = 1/4": [70, 154, 174, 248, 265, 354, 541, 628, 1149], "ζ = 1/3*": [74, 166, 171, 257, 271, 346, 541, 611, 1143], "ζ = 1/2": [70, 114, 184, 228, 263, 370, 517, 684, 1159]}, "(0, 0, ζ)": {"ζ = 0": [0, 0, 0, 213, 213, 415, 551, 551, 1284], "ζ = 3/8*": [10, 10, 24, 213, 213, 414, 551, 551, 1284], "ζ = 3/4": [20, 20, 44, 212, 212, 413, 551, 551, 1284], "ζ = 9/8*": [26, 26, 57, 212, 212, 412, 551, 551, 1285], "ζ = 3/2": [28, 28, 62, 211, 211, 411, 551, 551, 1285]}}, "density_of_states": {"bin_width_cm-1": 100, "percent_of_modes": [14, 19, 22, 11, 1, 12, 11, 0, 0, 0, 0, 9, 2]}, "mean_frequency_cm-1": 393, "mean_frequency_by_element_cm-1": {"B": 665, "Se": 188, "F": 327}, "debye_temperature_of_the_mean_frequency_K": 755, "widest_gap_cm-1": 458, "branch_groups": [{"branches": 3, "range_cm-1": [0, 194], "kinetic_energy_percent": {"Se": 56, "F": 37}}, {"branches": 2, "range_cm-1": [211, 271], "kinetic_energy_percent": {"Se": 50, "F": 49}}, {"branches": 1, "range_cm-1": [346, 415], "kinetic_energy_percent": {"F": 49, "Se": 27, "B": 24}}, {"branches": 2, "range_cm-1": [515, 685], "kinetic_energy_percent": {"B": 93}}, {"branches": 1, "range_cm-1": [1143, 1285], "kinetic_energy_percent": {"B": 67, "F": 33}}], "zero_point_energy_meV_per_atom": 73.2, "vibrational_free_energy_meV_per_atom": {"50 K": 73, "100 K": 70, "200 K": 58, "298 K": 39, "600 K": -55, "1000 K": -234}, "vibrational_entropy_J_per_K_mol_atoms": {"50 K": 2.5, "100 K": 7.0, "200 K": 15.5, "298 K": 22.3, "600 K": 36.7, "1000 K": 48.6}, "isochoric_heat_capacity_J_per_K_mol_atoms": {"50 K": 4.2, "100 K": 9.3, "200 K": 15.3, "298 K": 18.4, "600 K": 22.4, "1000 K": 23.9}, "isochoric_specific_heat_at_298_K_J_per_g_K": 0.509, "mean_on_site_force_constant_N_per_m": {"B": 341, "Se": 221, "F": 233}, "rms_displacement_along_one_axis_at_298_K_Å": {"B": 0.113, "Se": 0.11, "F": 0.156}, "rms_displacement_along_one_axis_at_0_K_Å": {"B": 0.06, "Se": 0.042, "F": 0.072}, "rms_displacement_by_axis_at_298_K_Å": {"B": {"c": 0.146, "perpendicular to c": 0.093}, "Se": {"c": 0.158, "perpendicular to c": 0.075}, "F": {"c": 0.144, "perpendicular to c": 0.162}}}, "structure": {"cell": {"a": 3.276, "c": 15.352}, "sites": [["B", "3a", 0, 0, 0], ["Se", "3a", 0, 0, 0.3932], ["F", "3a", 0, 0, 0.9127]], "relaxed_in": "r²SCAN+rVV10", "starting_structure": "a calculated one from the Alexandria database"}, "ground_state": {"method": "r²SCAN+rVV10", "program": "dft", "energy_above_hull_meV_per_atom": 30, "magnetic_order": "none"}, "notes_on_the_results": {"notes": ["For the interpolation, each force constant, apart from the dipoles' part, which is summed by Ewald's method, is shared among its pair's periodic images, with weights that fall as the seventh power of their distance, and the shares are then adjusted to meet Born and Huang's conditions of rotational invariance and zero stress. That leaves the modes at the superlattice's own wavevectors as they were calculated.", "The zone's boundary is listed only where a wave doubles the cell. The softest mode there has 73% of its kinetic energy on Se, 17% on F and 10% on B, and moves the atoms mostly perpendicular to c.", "The dispersion's lines are in the reciprocal axes of the conventional cell, and run from Γ up to the wave that doubles the primitive cell. A point with * is interpolated, which is least sure for the lowest branches, and can make a real mode imaginary, or an imaginary one real. At ζ = 0 the longitudinal modes have their shift for that direction."]}, "run_times": {"this_property": ["r²SCAN+rVV10 single point, 22 runs: from 8 s (3 atoms, 8×8×8 k-mesh) to 21 s (6 atoms, 256 k-points) on 4 vCPUs (AMD EPYC), summing to 5.6 min.", "r²SCAN+rVV10 single point, 52 runs (12 atoms, 128 k-points): 7 to 12 s each on 16 vCPUs (AMD EPYC), summing to 8.4 min.", "r²SCAN DFPT permittivity and Born charges with their ground state (3 atoms, 196 k-points, further k-points of its own for the field's response): 15 s on 4 vCPUs (AMD EPYC).", "phonopy, phonon spectrum and thermal properties from given force constants (3 atoms): 2 s on 4 vCPUs (AMD EPYC).", "phonopy, phonon spectrum and thermal properties from given force constants (3 atoms): 8 s on 1 vCPU (Intel Xeon).", "phonopy, phonon density of states from given force constants (3 atoms): 3 s on 1 vCPU (Intel Xeon).", "phonopy, phonon dispersion from given force constants (3 atoms): 1 s on 1 vCPU (Intel Xeon).", "Together these used 2.6 vCPU-hours."]}}